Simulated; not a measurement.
{"formula": "Ca3Ni8Cu", "space_group": "R-3m", "property": "barrier to an atom's migration", "of": {"atom": "Ni", "mechanism": "vacancy", "path": "the easiest"}, "method": {"name": "r²SCAN in a supercell, on paths from nudged elastic bands in the learned potential PET-OMat", "program": "The DFT code, with UPET 0.3.1 and ASE 3.30 for the paths", "known_error": "For vacancies in eight pure metals in our tests, plain r²SCAN missed measured barriers by 0.12 eV on average."}, "notes": ["The barrier is the least energy, above the lowest form of one isolated vacancy, at which the hops that were found join into an endless path. The energy to make the vacancy, its binding to other defects, and zero-point motion are left out.", "The supercell has 48 atoms and repeats every 9.9 Å, with the crystal's lattice held. The vacancy is neutral, since the crystal is a metal.", "Each energy has its own size correction, for the strain between the defect and its periodic copies, which the potential finds in a cell of 288 atoms.", "An element's sites are numbered in the order in which the structure lists them.", "The search follows a limited number of forms and hops, and can miss a lower path.", "Fixed settings of the search for hops, unless a run says otherwise: BFGS relaxes the defect's forms to 0.015 eV/Å or for 150 steps, whichever comes first. Each hop is first relaxed halfway along, in up to 5 of the roomiest ways past the atoms in between. Only hops that may bear on a barrier, and a few more, get a band, by one of those ways. Another way gets one only if its middle lies below that band's top, so a lower way can be missed. A band starts with 5 to 9 images between its ends, and has springs of 1 eV/Å² and the improved tangent. FIRE moves it to 0.3 eV/Å or for 25 steps, and then, with its top image climbing and looser limits for the others, to 0.04 eV/Å or for 80 steps. A band that passes a resting place is split there. A top image that hasn't settled is then moved on its own, by BFGS. A hop is given up if its ends relax to other places, if over 0.12 eV/Å is left on its top image, or if an atom jumps over 2.2 Å between images. In a larger cell BFGS relaxes each form and saddle to 0.01 eV/Å or for 110 steps, with a saddle kept from moving along its unstable mode, or along its band if none is found. It counts as lost there if its fastest atom's distance to one of its 4 nearest neighbours changes by over 0.3 Å. Any band still running 120 minutes into the search is stopped, and so is any relaxation at 180 minutes.", "Fixed settings of the denser bands in PET-OMat: up to 12 hops that still have no saddle, and may decide the easiest path or the barrier that was asked for, get such bands from two starts, and keep the lower. Those have 7 to 35 images between their ends, whatever number the run has set, and springs of 5 eV/Å². FIRE moves them whole for up to 250 steps, and only then do their top images climb, by BFGS. They are given up 220 minutes into the search, and in this potential the search's other two limits on time are 180 minutes longer than usual.", "Fixed settings of DFT's correction of a hop: it takes up to 10 quasi-Newton steps, which start from the potential's force constants and move no atom over 0.2 Å. They end once the next is predicted to change the energy by under 0.02 eV, or 0.06 after the last that is allowed, and that change is added. A saddle whose first forces reach 0.15 eV/Å (rms) is also tested by a step off it, if any step is left.", "The remaining notes are on the crystal's structure and ground state.", "r²SCAN can give a metal moments that are too large, or that the real one lacks, and can choose the wrong order."], "caution": "Some of these results are doubtful; see the notes after them.", "structure": {"cell": {"a": 4.971, "c": 24.142}, "sites": [["Ca", "3a", 0, 0, 0], ["Ca", "6c", 0, 0, 0.1386], ["Ni", "6c", 0, 0, 0.3323], ["Ni", "18h", 0.1672, 0.8328, 0.2537], ["Cu", "3b", 0, 0, 0.5]], "relaxed_in": "r²SCAN", "starting_structure": "a calculated one from the Open Quantum Materials Database"}, "values": {"barrier_eV": 1.0, "path_crosses_the_crystal": "in the ab plane", "hops_calculated_in_DFT": [{"between": "Ni1 and Ni2", "length_Å": 2.38, "direction": "along ⟨−2 2 1⟩", "saddle_above_the_lowest_form_eV": 0.85}, {"between": "Ni1 and Ni2", "length_Å": 2.42, "direction": "along ⟨2 −2 1⟩", "saddle_above_the_lowest_form_eV": 1.0}], "neighbours_of_the_moving_atom": {"at_the_limiting_saddle": "4 Ni at 2.33 to 2.65 Å and 2 Ca at 2.77 Å", "nearest_other_atom_there": "Ni at 3.25 Å", "nearest_Ni_there_had_they_not_moved": "2.21 to 2.82 Å", "nearest_Ni_when_it_is_on_its_lattice_site": "6 at 2.38 to 2.49 Å"}, "size_correction_in_the_barrier_eV": 0.02, "by_the_learned_potential_alone": {"barrier_eV": 1.05, "energies_along_the_limiting_hop_without_size_correction_eV": [0.0, 0.19, 0.74, 1.02, 0.84, 0.58, 0.48], "limiting_hop_bows_by_Å": 0.1}}, "ground_state": {"method": "r²SCAN", "program": "dft", "energy_above_hull_meV_per_atom": 3, "magnetic_order": "ferromagnetic", "kind_of_order_is_decided_in_this_method": false}, "notes_on_the_results": {"notes": ["The potential's own figures, the neighbours at the saddle and the size corrections come from structures that the learned potential PET-OMat relaxed and DFT didn't. The potential was trained on PBE.", "As the potential relaxes it, without DFT, the vacancy is lowest at Ni1. It is 0.49 eV higher at Ni2.", "For the lowest vacancy, the limiting saddle and the other saddle, DFT's energy is that of a structure which the potential relaxed and DFT didn't, since DFT's forces on it were already small. Only hops between Ni's own sites were tried, though in an alloy a path through another element's may be lower.", "The supercell's net moment is 10.4 μB with the vacancy at rest, and 11.0 at the saddle, where the moving Ni has 0.6. Each was started from one pattern of spins, and other states of the spins or orbitals, which weren't searched, could shift the barrier.", "On the potential's vacancy and saddle, r²SCAN found forces of 0.04 eV/Å (rms), for which the change from relaxing, under 0.02 eV, was only estimated.", "Of 17 candidate hops, the potential has a finished band for 8. The search dropped 1 of the 17 beforehand, for lying over about 5 eV halfway or for sliding to another resting place. With no correction for the cell's size, it has the limiting hop's top at 1.02 eV. The lowest hops that this calculation left to the potential are one from Ni2 to Ni2, of 2.48 Å along a, with its top at 1.70 eV; one from Ni2 to Ni2, of 2.49 Å along a, at 1.86 eV; one from Ni1 to Ni1, of 2.87 Å along ⟨1 −1 0⟩, at 1.86 eV. Those with no finished band include one from Ni2 to Ni2, of 5.08 Å along ⟨−2 2 1⟩, whose roughly relaxed middle lies at 3.40 eV.", "No barrier is given for all three directions, since the lowest path that was found between Ni's own sites needs a hop of 5.08 Å, while Cu's lie 2.54 Å from them, so that a cycle of jumps through those, which isn't tried, may be lower.", "For such a defect a potential can be much farther from DFT than for a simple ion in a salt. To the potential this lattice is squeezed, with a mean pressure of 2.2 GPa, which can shift its own values. PET-OMat takes no spins as input, and learned mostly from parallel ones.", "In the supercell the potential has 1.02 eV for the saddle that limits its own easiest path, and on the same structures, with no atom moved, a second potential, MACE-MPA-0, has 0.99 eV.", "The remaining notes are on the crystal's structure and ground state.", "The magnetic order is undecided, since the lowest states are too close to rank with confidence."]}, "run_times": {"this_property": ["The learned potential PET-OMat, relaxations and nudged elastic bands for a vacancy's hops, then single points of the smaller cell in MACE-MPA-0 (47 atoms, at least 8 paths, minima and saddles relaxed again with 287 atoms): 13 min on 16 vCPUs (AMD EPYC).", "The learned potential PET-OMat, finite-difference Hessian to precondition DFT's steps, 3 runs (47 atoms): 20 to 23 s each on 4 vCPUs (Intel Xeon), summing to 64 s.", "r²SCAN single point, 3 runs (47 atoms, 108 k-points, spin-polarised): 94 s to 3.7 min each on 16 vCPUs (AMD EPYC), summing to 8.7 min.", "Together these used 5.8 vCPU-hours."]}}